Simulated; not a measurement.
{"property": "core-level binding energies and their shifts (XPS)", "surface": "bare rutile TiO₂(110)", "species": "What this step leaves on the surface.", "step": "Dissociative adsorption, on bare rutile TiO₂(110): AlMe₃ monomer dissociates at its bond to Me", "equation": "AlMe₃ → AlMe₂* + Me*", "notation": "A star marks what is bound to the surface. Me is methyl. AlMe₃ arrives as a monomer. Such compounds can form dimers or chains, and the energies leave out what it takes to part those.", "molecules": ["AlMe₃, trimethylaluminium (TMA)"], "structure_from": "r²SCAN+rVV10 in our DFT code relaxed it, after a search with a learned potential. In that functional the step's energy is -2.26 eV, where a negative one is downhill. That doesn't show that the step occurs, and the product may have lower forms.", "series": ["Core levels after a step on several surfaces: AlMe₃ monomer dissociates at its bond to Me, changing the surface", "Core levels after a step on bare rutile TiO₂(110): MMe₃ dissociates at its bond to Me, changing the central atom M"], "slab": "The slab was cut from the bulk crystal, with 3 trilayers, of which the lowest is held. Its back has split water, which stands in for the crystal below. Here its cell has 78 O, 36 Ti, 21 H, Al and 3 C in all, on 1.15 nm², which makes 0.87 of the added species per nm². Binding on this face swings with the number of layers. On the bare slab, split water is bound about 0.1 eV (8%) more strongly than the mean for six and seven layers, and NH₃ within 2% of it. The slab's highest filled level lies in its lower half, about 0.3 eV inside the upper half's gap.", "definition": "A binding energy is the energy that takes one electron out of that atom's core shell, with the other electrons relaxed and the nuclei held, as in the main line of an X-ray photoelectron spectrum (XPS). It counts from the clean face's vacuum level, with the substrate's own lines held where they are on the clean face, as spectra are aligned in practice. A measured spectrum counts from the sample's Fermi level, and so lies several eV lower, so it's the distances between the lines here, the substrate's included, that compare with one. A shift is this line less the other, so that a positive one is a higher binding energy. Its initial-state part is the change in the depth of the shell's Kohn–Sham level without a hole, and its final-state part is the rest, which is negative where the hole is better screened. Satellites, multiplets and vibrations are left out.", "method": "Plane-wave PAW DFT in VASP 6.6.1, in r²SCAN, HSE06 and PBEsol, all on that one structure, with a cutoff of 450 eV, real-space projectors, Gaussian smearing of 0.05 eV, a shifted 2×2 mesh, and the Coulomb kernel cut off across the vacuum. The PAW files are O, Ti_sv, H, Al_GW and C. Each energy is the difference of two self-consistent total energies, with and without the hole (ΔSCF). The hole is spherical and has no spin, and the rest of the core is frozen. The runs have no spin. The electron leaves the slab. Our own classical correction turns the thin slab, with a hole in every cell, into a thick solid with one hole. It treats the hole as a charge in a layered dielectric (after Komsa and Pasquarello, Phys. Rev. Lett. 110, 095505, 2013), whose permittivity is the slab's own answer to a field in r²SCAN. With a hole the bands' fillings are held, with few or no empty bands, so VASP's warnings of too few bands and of their order are expected. The energy is minimised until a step gains under 3 meV, or for at most 16 steps (twice, if those still gain over 30), in PBEsol from the ground state's orbitals, and then in each other functional from the last one's. That aims at the state which grows out of the ground state, though where the hole pulls an empty level down, electrons can drift into it. HSE06 took one point of that mesh, plus r²SCAN's change from there to the whole mesh. Charges are Bader's, from critic2, and count the hole's own. They're only a rough guide to a shift, since a hole makes its atom's basin swell, and the border between two atoms of one element moves easily. So a species' gain of Bader electrons overstates what the hole draws from the slab, most of all where its atom is bonded to the surface. A bond here is a distance within about 0.4 Å of the sum of two covalent radii. For H that is 0.3 Å, so a line's fragment may be named without an H that bridges to the surface.", "scale": "The calculation gives only differences, so each functional is made to match one measured line of each element, which no shift depends on: Al 2p3/2 at 72.7 eV from the Fermi level in aluminium (as given by Preobrajenski et al., 2021), with HSE06 made to match r²SCAN on AlCl3 gas instead; C 1s at 290.84 eV in CH4 gas (as given by Wang and Chong, 2025); Ti 2p3/2 at 453.8 eV from the Fermi level in titanium (as given by the X-Ray Data Booklet), with HSE06 made to match r²SCAN on TiCl4 gas instead; O 1s at 539.9 eV in H2O gas (as given by Ozaki et al., 2016). ", "known_errors": "Our lab check was on OH, water and small molecules on oxides, half of them on TiO₂. r²SCAN missed 14 measured shifts between two lines of one element in one sample by 0.30 eV on average, or 11% of their mean size (HSE06 by 0.31 eV and PBEsol by 0.29 eV), and by 1.1 at most, and had the right sign in 14 of the 14 of 0.2 eV or more. It missed 4 distances between lines of unlike elements by 0.34 eV on average, or 0.16% (HSE06 by 0.26 eV and PBEsol by 0.53 eV), and by 0.5 at most. That met our own marks. It had no case like this one, with such a species on this sort of substrate, so these values' errors may be larger. A transition metal's own line in a compound is less sure: r²SCAN missed 6 measured shifts of Ti, Cr, Fe and Co between gases by 0.45 eV on average, or 18% (HSE06 by 0.30 eV). The scale of Al and Ti is set in a metallic crystal, and carries over to other materials less well. On such scales r²SCAN's binding energies of gases were off from measurements by -0.1 to +0.1 eV for Sn, -1.2 to -0.3 eV for Ti, -1.1 to -0.3 eV for Cr, +0.3 to +0.4 eV for Fe and +0.2 to +0.9 eV for Co (at most 0.3%), and no other element was tested. A distance between such a line and another element's has that error too, and shifts between like compounds should be surer. On the molecules by which we chose the PAW files, r²SCAN's shifts differed on average from those of all-electron PySCF, whose whole core relaxes, by 0.15 eV for Al (6%; 6 molecules; 0.09 eV in the final-state part alone), 0.05 eV for C (1%; 10 molecules; 0.03 eV in the final-state part alone), 0.09 eV for Ti (3%; 3 molecules; 0.10 eV in the final-state part alone) and 0.03 eV for O (2%; 8 molecules; 0.05 eV in the final-state part alone). In tests on a few insulators and semiconductors, a line moved by 0.03 eV on average and 0.16 at most with the holes twice as far apart, at the same coverage (21 holes, in PBEsol); by 0.03 eV on average and 0.10 at most with a thicker slab (9 holes, in PBEsol); by 0.01 eV on average and 0.08 at most with a finer k-mesh (15 holes, in PBEsol); by 0.03 eV on average and 0.13 at most with a cutoff of 600 eV and exact projectors (9 holes, in r²SCAN). Between our thin slabs of one compound, the distance of the substrate's own lines from each other varies by up to about 0.4 eV (0.7 in SrTiO₃). No shift of a surface species from a free molecule was checked against measurements, and such a one also has the error of the face's vacuum level. The lines are for this coverage, and include the field of the species in the other cells. In three PBEsol tests outside metals, a quarter of the coverage moved a line by 0.14 to 0.37 eV, or 14 to 27% of the species' change to the vacuum level. A line also depends on its structure: bonds 0.02 Å shorter moved one molecule's Hf 4f by 0.22 eV.", "doubts_on_the_structure": ["Each line's atom is described by its bonds in the structure that was used."], "substrate": {"about": "Its own lines are of a hole on one atom near the clean slab's middle, which is only 4 Å under its outermost atoms, moved by their initial-state shifts to the mean of that element's atoms there.", "binding_energy_eV": {"Ti 2p3/2": {"r²SCAN": 463.75, "HSE06": 464.07, "PBEsol": 463.3}, "O 1s": {"r²SCAN": 536.06, "HSE06": 536.14, "PBEsol": 536.12}}, "standard_deviation_of_those_atoms'_levels_in_r²SCAN_eV": {"Ti": 0.2, "O": 0.26}, "electronic_permittivity_in_the_slab's_middle_in_r²SCAN": 6.2, "change_of_the_vacuum_level_from_the_clean_face's_in_r²SCAN_eV": -0.11}, "lines": [{"line": "Al 2p3/2", "atom": "Al1", "which_is": "Al in C2H6Al, bonded to 2 C, and to 2 O of the surface", "atoms_like_it_with_itself": 1, "bond_lengths_ang": {"C": [1.95, 1.98], "surface O": [1.87, 1.88]}, "height_over_the_clean_face's_outermost_heavy_atom_ang": 1.3, "binding_energy_eV": {"r²SCAN": 78.5, "HSE06": 78.48, "PBEsol": 78.38}, "shifts": [{"from": "free AlMe3's Al bonded to 3 C", "eV": {"r²SCAN": -0.84, "HSE06": -0.82, "PBEsol": -0.94}, "initial-state_part_in_r²SCAN_eV": 0.68, "final-state_part_in_r²SCAN_eV": -1.52}], "in_r²SCAN": {"bader_charge_without_and_with_the_hole_e": [2.36, 2.57], "species'_gain_of_bader_electrons_with_the_hole": 0.27, "correction_for_the_hole's_images_already_included_eV": 2.99}}, {"line": "C 1s", "atom": "C2", "which_is": "C in CH3, bonded to 3 H, and to Ti of the surface", "atoms_like_it_with_itself": 1, "bond_lengths_ang": {"H": [1.09, 1.09, 1.09], "surface Ti": [2.06]}, "height_over_the_clean_face's_outermost_heavy_atom_ang": 1.2, "binding_energy_eV": {"r²SCAN": 288.36, "HSE06": 288.5, "PBEsol": 288.36}, "shifts": [{"from": "free AlMe3's C bonded to 3 H and Al", "eV": {"r²SCAN": -1.1, "HSE06": -0.98, "PBEsol": -1.19}, "initial-state_part_in_r²SCAN_eV": 0.92, "final-state_part_in_r²SCAN_eV": -2.02}], "in_r²SCAN": {"bader_charge_without_and_with_the_hole_e": [-0.46, -1.24], "species'_gain_of_bader_electrons_with_the_hole": 0.42, "correction_for_the_hole's_images_already_included_eV": 2.87}}, {"line": "C 1s", "atom": "C3", "which_is": "C in C2H6Al, bonded to 3 H and Al", "atoms_like_it_with_itself": 1, "bond_lengths_ang": {"H": [1.09, 1.09, 1.1], "Al": [1.95]}, "height_over_the_clean_face's_outermost_heavy_atom_ang": 2.8, "binding_energy_eV": {"r²SCAN": 288.42, "HSE06": 288.49, "PBEsol": 288.5}, "shifts": [{"from": "free AlMe3's C bonded to 3 H and Al", "eV": {"r²SCAN": -1.04, "HSE06": -0.99, "PBEsol": -1.04}, "initial-state_part_in_r²SCAN_eV": 0.14, "final-state_part_in_r²SCAN_eV": -1.18}], "in_r²SCAN": {"bader_charge_without_and_with_the_hole_e": [-0.67, -1.35], "species'_gain_of_bader_electrons_with_the_hole": 0.17, "correction_for_the_hole's_images_already_included_eV": 3.28}}, {"line": "C 1s", "atom": "C4", "which_is": "C in C2H6Al, bonded to 3 H and Al", "atoms_like_it_with_itself": 1, "bond_lengths_ang": {"H": [1.09, 1.1, 1.1], "Al": [1.98]}, "height_over_the_clean_face's_outermost_heavy_atom_ang": 1.7, "binding_energy_eV": {"r²SCAN": 288.71, "HSE06": 288.78, "PBEsol": 288.75}, "shifts": [{"from": "free AlMe3's C bonded to 3 H and Al", "eV": {"r²SCAN": -0.74, "HSE06": -0.7, "PBEsol": -0.8}, "initial-state_part_in_r²SCAN_eV": 0.65, "final-state_part_in_r²SCAN_eV": -1.39}], "in_r²SCAN": {"bader_charge_without_and_with_the_hole_e": [-0.63, -1.33], "species'_gain_of_bader_electrons_with_the_hole": 0.11, "correction_for_the_hole's_images_already_included_eV": 3.06}}, {"line": "Ti 2p3/2", "atom": "Ti5", "which_is": "surface Ti bonded to 5 O, and to C of the species", "atoms_like_it_with_itself": 1, "bond_lengths_ang": {"O": [1.94, 1.96, 1.96, 1.99, 2.4], "species C": [2.06]}, "height_over_the_clean_face's_outermost_heavy_atom_ang": -0.9, "doubt": "Its energy was slow to settle, probably as electrons drifted into a level that the hole pulls down. So every functional's value may include some or all of that transfer, and a measured line may be split, or lie higher. ", "binding_energy_eV": {"r²SCAN": 463.37, "HSE06": 463.51}, "shifts": [{"from": "the substrate's own line", "eV": {"r²SCAN": -0.38, "HSE06": -0.56}, "initial-state_part_in_r²SCAN_eV": -0.57, "final-state_part_in_r²SCAN_eV": 0.19}], "in_r²SCAN": {"bader_charge_without_and_with_the_hole_e": [2.2, 1.95], "correction_for_the_hole's_images_already_included_eV": 2.8}}, {"line": "O 1s", "atom": "O6", "which_is": "surface O bonded to 2 Ti, and to Al of the species", "atoms_like_it_with_itself": 2, "bond_lengths_ang": {"Ti": [1.9, 2.0], "species Al": [1.87]}, "height_over_the_clean_face's_outermost_heavy_atom_ang": 0.0, "binding_energy_eV": {"r²SCAN": 535.85, "HSE06": 535.9, "PBEsol": 535.92}, "shifts": [{"from": "the substrate's own line", "eV": {"r²SCAN": -0.21, "HSE06": -0.24, "PBEsol": -0.19}, "initial-state_part_in_r²SCAN_eV": -0.56, "final-state_part_in_r²SCAN_eV": 0.35}], "in_r²SCAN": {"bader_charge_without_and_with_the_hole_e": [-1.3, -0.82], "correction_for_the_hole's_images_already_included_eV": 2.69}}], "agreement_of_the_functionals": {"shifts_whose_sign_they_agree_on": 6, "shifts_whose_sign_they_disagree_on": 0, "their_mean_span": "0.14 eV, or 20% of the shifts' mean size"}, "clean_face's_top_atoms'_binding_energies_in_r²SCAN_eV": ["O bonded to 2 Ti, 0.0 Å deep: 535.33", "Ti bonded to 6 O, 1.1 Å deep: 463.20", "O bonded to 3 Ti, 1.1 Å deep: 536.12", "Ti bonded to 5 O, 1.4 Å deep: 463.79", "O bonded to 3 Ti, 2.6 Å deep: 535.43"], "structure": {"about": "In Å, with z along the outward normal. The atoms with lines are numbered, and the rest of the species and the slab's nearest atoms follow.", "cell_ang": [[10.972, 0.0, 0.0], [3.312, 10.46, 0.0], [0.0, 0.0, 24.0]], "atoms": ["Al1 0.00 0.00 0.00", "C2 -1.05 3.96 -0.09", "C3 -0.87 0.88 1.50", "C4 1.22 -1.50 0.41", "Ti5 -1.01 3.91 -2.15", "O6 -1.29 -0.48 -1.27", "H 2.22 -1.40 -0.04", "H 0.85 -2.49 0.11", "H 1.40 -1.57 1.49", "H -0.90 5.00 0.23", "H -2.02 3.61 0.28", "H -0.25 3.33 0.29", "H -1.78 1.43 1.23", "H -1.17 0.12 2.23", "H -0.22 1.58 2.04", "O 0.84 1.12 -1.25", "Ti -2.63 -1.37 -2.28", "O -0.49 5.76 -2.41", "O -2.95 3.97 -2.39", "O 0.94 3.75 -2.34", "O -1.47 2.00 -2.43", "Ti -0.32 0.45 -2.75", "O -0.99 3.86 -4.55", "O -1.50 -0.49 -3.84", "O 4.22 9.23 -2.59", "Ti 6.13 9.11 -2.72", "O 1.87 7.47 -2.39", "O -3.82 0.27 -2.36", "O -2.89 6.47 -1.28", "Ti 3.76 7.36 -2.74", "O 5.67 7.25 -2.37", "Ti 1.39 5.57 -2.72", "Ti -3.38 2.15 -2.73", "O -3.81 -2.22 -1.24", "O 6.62 10.95 -2.37", "O 8.07 8.98 -2.38", "Ti -1.72 7.36 -2.34", "Ti -4.11 5.62 -2.34"]}, "run_times": ["the ground state of a slab in VASP, in PBEsol and then r²SCAN, with its answer to a field (139 atoms): 1,570 s on 16 vCPUs (Intel Xeon).", "the ground state of a slab in VASP, in PBEsol and then r²SCAN and then HSE06 (139 atoms): 4,046 s on 16 vCPUs (Intel Xeon).", "a core hole of a slab in VASP, in PBEsol and then r²SCAN, 6 runs (139 atoms): 553 to 1,160 s each on 16 vCPUs (AMD EPYC, Intel Xeon).", "a core hole of a slab in VASP, in PBEsol and then r²SCAN and then HSE06, 6 runs (139 atoms): 2,230 to 3,645 s each on 16 vCPUs (AMD EPYC, Intel Xeon)."]}